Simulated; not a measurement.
{"material": "amorphous SiO₂/largely crystalline HfO₂ with an oxide layer of 75% Lu and 25% Ga", "family": "dipole layers between amorphous silica and largely crystalline hafnia", "design": {"dopant": "Ga", "codopant": "Lu", "share": 75}, "added_cations_1e14_per_cm2": {"Ga": 1.81, "Lu": 5.44}, "method": "Learned potentials made this structure. NEP89 quenched the two films, and PET-MAD relaxed them, and then, with every mass set to 25 u, melted the middle of the stack at 5000 K, held it at 3200 K for 4.5 ps, cooled it to 1400 K in 9 ps and then to 100 K, and relaxed it. r²SCAN at 500 eV (PAW, Γ point, dipole correction) then relaxed it for up to 12 steps, towards 0.12 eV/Å. Atoms tagged 0 stayed where the potentials put them, and those tagged 2 moved as one body. The undoped stacks' and crystalline oxides' values were calculated beforehand in the DFT code, with the same PAW files. A threshold shift is the vacuum step of a blank, which is the same stack with a layer of HfO₂, less this stack's.", "check_against_measurements": "This method missed its check: for six elements, differences between mean shifts were 0.32 V off, where 0.25 was allowed and predicting no change gives 0.44. That supports a large change's direction, and not its size. The other quantities are unchecked. No measured shift was compared for Ga. No measured shift was compared for Lu.", "limits": "There is no silicon channel, gate metal or fixed charge, and the layer was put at the interface by hand. The potentials have no explicit long-range electrostatics. PET-MAD's energies favour large dipoles more than r²SCAN's do, so it probably exaggerates differences between layers. The slab's free faces can set its gap. The melt's height is fixed by an assumed volume for each oxide, which the added thickness mostly repeats.", "note": "This is one small glass. Its step scatters from glass to glass by 0.6 to 1.2 V, depending on the layer, so only the mean of many is a prediction. A state's shares are as the DFT code divides it among the atoms, and another division would give other shares.", "zero_of_the_shifts": "The blank only adds HfO₂ to HfO₂, which should shift nothing, yet its vacuum step lies 0.26 ± 0.05 V from that of the stack with no layer, for an unknown cause. So the zero of these shifts is unsure by about that much, and those from the blank were mostly more negative than the measured ones. This layer's mean shift is negative from the blank and positive from the stack with no layer, so the calculation doesn't show which way it moves a threshold.", "threshold_shift_of_all_cells_V": {"mean": -0.138, "standard_error": 0.07, "cells": 128, "mean_from_the_stack_with_no_layer": 0.127}, "r2SCAN": {"vacuum_step_hafnia_less_silica_eV": -0.671, "slab_gap_eV": 4.114, "highest_filled_state_shares": {"O": 0.94, "Si": 0.0, "Hf": 0.03, "Lu": 0.01, "Ga": 0.01}, "lowest_empty_state_shares": {"O": 0.59, "Si": 0.1, "Hf": 0.14, "Lu": 0.07, "Ga": 0.1}, "threshold_shift_V": -1.183, "largest_force_left_eV_per_angstrom": 0.083, "dopants": {"Ga": {"effective_coordination_number": 4.18, "oxygen_bond_angstrom": 1.873, "share_of_its_oxygens_on_Si": 0.67, "share_of_its_oxygens_on_Hf": 0.44}, "Lu": {"effective_coordination_number": 4.98, "oxygen_bond_angstrom": 2.18, "share_of_its_oxygens_on_Si": 0.61, "share_of_its_oxygens_on_Hf": 0.35}}, "Si_O_Si_bridges": 40, "oxygens_on_one_Si": 16, "O_O_bonds": 0}, "structure_from_the_learned_potentials": {"cell_angstrom": [10.5, 10.5, 29.0], "elements": "O O O O O O O O O O Si O O Si O Si O Si Si Si O O Si O Si Si O O O O O O O O O Si Si Si Si O O O O Si Si Si Si O O O O O O Si O Si Si Si O Si Si O O O Si O O O O O O O Hf O O Hf O O O Hf Hf O Hf O Hf Hf Hf Hf O Hf O O Hf O O O Hf Hf Hf O O O O O O O O O O O O Hf Hf O Hf Hf O O O Hf O O Hf O O O O O Hf O O O O O O Hf O O Hf O O O O Hf O Lu Lu Ga Lu Ga Lu Lu O O O O O O O O O O Lu O", "tags": "00000010100110011001011100111000000101111111001101010010101110101011111111121122221111221121212211222221111222121122121111112121212212212211222211111111111111111111", "positions_angstrom": [[5.554, 1.892, 6.242], [6.562, 4.452, 5.734], [10.26, 9.547, 7.68], [0.335, 1.472, 8.799], [4.855, 10.169, 7.607], [3.696, 0.195, 5.266], [9.403, 1.129, 13.68], [0.95, 10.071, 5.353], [8.087, 8.823, 15.476], [6.982, 8.707, 7.708], [5.445, 3.518, 6.537], [4.416, 8.036, 13.361], [4.088, 1.509, 12.209], [2.313, 3.588, 6.17], [0.058, 5.784, 7.945], [4.237, 6.403, 9.559], [5.266, 6.032, 15.603], [0.138, 5.9, 6.331], [1.889, 1.726, 8.402], [3.362, 7.578, 12.223], [4.656, 7.613, 8.512], [0.195, 6.912, 10.455], [0.944, 5.968, 15.785], [8.009, 4.108, 9.904], [2.177, 0.62, 5.726], [10.296, 10.442, 9.008], [7.171, 2.451, 12.876], [2.827, 9.076, 11.684], [9.306, 2.291, 11.274], [8.821, 9.131, 5.649], [3.919, 3.954, 6.079], [5.776, 3.847, 8.127], [0.394, 7.495, 5.981], [2.238, 0.575, 7.335], [6.264, 9.827, 5.466], [7.739, 9.715, 10.487], [7.304, 8.705, 6.094], [2.742, 1.928, 11.351], [0.837, 5.749, 9.423], [2.292, 3.389, 11.741], [8.764, 10.484, 9.489], [5.659, 5.558, 9.699], [4.237, 6.986, 11.042], [3.937, 5.04, 15.465], [7.601, 5.665, 6.177], [6.919, 4.729, 8.931], [8.396, 1.526, 12.431], [8.447, 8.272, 10.811], [7.612, 5.646, 7.799], [2.553, 5.922, 9.321], [9.173, 5.46, 5.73], [9.365, 7.268, 13.041], [2.057, 3.175, 7.718], [10.387, 9.056, 6.137], [0.934, 9.707, 9.89], [5.102, 0.3, 6.123], [6.677, 5.176, 15.897], [5.566, 8.991, 8.473], [9.188, 4.704, 12.228], [1.403, 9.818, 11.414], [9.326, 3.868, 10.872], [7.103, 7.134, 5.64], [0.785, 5.142, 17.144], [1.957, 2.213, 5.304], [9.798, 7.744, 11.546], [1.336, 4.87, 5.82], [6.2, 9.49, 9.93], [2.53, 5.815, 15.279], [2.136, 6.655, 12.583], [0.2, 4.375, 10.091], [2.831, 1.667, 9.734], [0.184, 9.047, 12.169], [3.093, 5.997, 19.56], [1.624, 0.826, 11.892], [8.933, 9.659, 19.08], [1.29, 7.246, 22.201], [8.319, 7.054, 20.095], [7.0, 4.95, 17.494], [8.29, 5.88, 23.677], [10.041, 4.581, 23.306], [4.793, 1.997, 22.204], [4.793, 5.878, 23.674], [10.021, 0.818, 19.594], [8.151, 1.622, 20.047], [9.695, 1.717, 15.59], [6.579, 6.09, 19.445], [6.539, 9.83, 23.303], [6.543, 4.584, 23.304], [6.01, 10.15, 14.085], [5.923, 0.254, 15.982], [6.539, 8.357, 21.912], [2.481, 4.178, 19.039], [1.29, 1.995, 22.206], [1.375, 7.024, 20.054], [1.289, 8.686, 23.726], [8.288, 0.628, 23.681], [4.675, 8.526, 18.157], [8.104, 8.684, 17.431], [10.038, 9.832, 23.304], [3.041, 3.107, 21.92], [10.041, 3.107, 21.918], [8.287, 8.687, 23.724], [4.794, 3.437, 23.731], [2.029, 9.873, 14.388], [6.52, 10.069, 17.938], [0.012, 10.456, 16.158], [4.916, 7.181, 20.031], [4.787, 0.628, 23.676], [10.041, 8.357, 21.914], [3.04, 8.358, 21.914], [4.276, 1.191, 15.228], [8.29, 7.245, 22.199], [2.786, 0.324, 19.544], [0.986, 9.75, 19.515], [4.79, 7.246, 22.2], [3.042, 4.581, 23.306], [1.295, 1.759, 20.12], [1.291, 5.876, 23.675], [3.163, 9.84, 17.735], [6.318, 0.748, 19.574], [0.229, 5.103, 14.531], [8.972, 3.496, 16.157], [10.178, 7.998, 19.533], [3.434, 7.002, 17.932], [8.291, 3.438, 23.731], [7.706, 1.197, 16.062], [10.038, 5.828, 21.719], [3.884, 4.021, 16.682], [8.291, 1.995, 22.206], [4.655, 1.878, 20.052], [1.29, 3.435, 23.734], [3.033, 0.579, 21.72], [6.577, 7.472, 17.98], [3.04, 5.83, 21.72], [10.036, 0.579, 21.721], [4.285, 3.201, 18.472], [4.79, 8.686, 23.727], [6.538, 0.58, 21.72], [1.159, 3.259, 17.694], [4.689, 9.876, 19.75], [1.287, 0.627, 23.678], [6.542, 5.829, 21.716], [6.543, 3.108, 21.917], [3.039, 9.833, 23.304], [5.009, 4.75, 19.458], [5.315, 2.596, 13.714], [6.264, 8.018, 14.536], [7.4, 2.932, 16.879], [3.886, 10.193, 13.464], [9.116, 5.593, 13.785], [10.415, 9.073, 14.522], [1.977, 4.738, 13.236], [10.133, 2.034, 18.016], [6.342, 3.664, 15.403], [5.194, 8.857, 16.149], [9.613, 7.486, 17.783], [2.748, 1.818, 18.002], [6.045, 2.165, 17.929], [0.534, 7.471, 15.594], [3.997, 4.295, 14.0], [1.176, 2.443, 15.834], [7.774, 0.124, 11.819], [2.184, 0.468, 16.175], [7.648, 5.994, 14.861]]}, "structure_after_r2SCAN": {"cell_angstrom": [10.5, 10.5, 29.0], "elements": "O O O O O O O O O O Si O O Si O Si O Si Si Si O O Si O Si Si O O O O O O O O O Si Si Si Si O O O O Si Si Si Si O O O O O O Si O Si Si Si O Si Si O O O Si O O O O O O O Hf O O Hf O O O Hf Hf O Hf O Hf Hf Hf Hf O Hf O O Hf O O O Hf Hf Hf O O O O O O O O O O O O Hf Hf O Hf Hf O O O Hf O O Hf O O O O O Hf O O O O O O Hf O O Hf O O O O Hf O Lu Lu Ga Lu Ga Lu Lu O O O O O O O O O O Lu O", "tags": "00000010100110011001011100111000000101111111001101010010101110101011111111121122221111221121212211222221111222121122121111112121212212212211222211111111111111111111", "positions_angstrom": [[5.554, 1.892, 6.242], [6.562, 4.452, 5.734], [10.26, 9.547, 7.68], [0.335, 1.472, 8.799], [4.855, 10.169, 7.607], [3.696, 0.195, 5.266], [9.371, 1.182, 13.685], [0.95, 10.071, 5.353], [7.614, 8.902, 15.7], [6.982, 8.707, 7.708], [5.445, 3.518, 6.537], [4.217, 7.853, 13.408], [4.061, 1.454, 12.182], [2.313, 3.588, 6.17], [0.058, 5.784, 7.945], [4.219, 6.394, 9.546], [5.134, 5.946, 15.663], [0.138, 5.9, 6.331], [1.889, 1.726, 8.402], [3.236, 7.46, 12.204], [4.656, 7.613, 8.512], [0.144, 6.907, 10.439], [0.818, 5.915, 15.862], [7.997, 4.146, 9.936], [2.177, 0.62, 5.726], [10.296, 10.442, 9.008], [7.108, 2.422, 12.903], [2.77, 8.98, 11.658], [9.262, 2.304, 11.275], [8.821, 9.131, 5.649], [3.919, 3.954, 6.079], [5.776, 3.847, 8.127], [0.394, 7.495, 5.981], [2.238, 0.575, 7.335], [6.264, 9.827, 5.466], [7.733, 9.717, 10.494], [7.304, 8.705, 6.094], [2.714, 1.883, 11.352], [0.82, 5.75, 9.427], [2.232, 3.324, 11.777], [8.764, 10.471, 9.489], [5.648, 5.558, 9.683], [4.183, 6.914, 11.052], [3.79, 4.983, 15.501], [7.601, 5.665, 6.177], [6.919, 4.729, 8.931], [8.361, 1.54, 12.441], [8.412, 8.262, 10.821], [7.612, 5.646, 7.799], [2.532, 5.925, 9.296], [9.173, 5.46, 5.73], [9.322, 7.245, 13.055], [2.057, 3.175, 7.718], [10.387, 9.056, 6.137], [0.933, 9.678, 9.862], [5.102, 0.3, 6.123], [6.576, 5.113, 15.932], [5.566, 8.991, 8.473], [9.25, 4.697, 12.26], [1.376, 9.769, 11.389], [9.325, 3.878, 10.886], [7.103, 7.134, 5.64], [0.676, 5.085, 17.221], [1.957, 2.213, 5.304], [9.753, 7.714, 11.557], [1.336, 4.87, 5.82], [6.197, 9.497, 9.924], [2.389, 5.765, 15.312], [1.988, 6.546, 12.513], [0.19, 4.371, 10.088], [2.829, 1.659, 9.73], [0.151, 9.022, 12.155], [2.917, 5.999, 19.564], [1.596, 0.773, 11.869], [8.693, 9.704, 19.141], [1.092, 7.284, 22.197], [8.091, 7.143, 20.063], [6.906, 4.957, 17.52], [8.091, 5.918, 23.673], [9.842, 4.619, 23.302], [4.594, 2.035, 22.2], [4.594, 5.916, 23.669], [9.809, 0.86, 19.592], [7.978, 1.673, 20.064], [9.668, 1.758, 15.609], [6.361, 6.111, 19.482], [6.34, 9.868, 23.299], [6.344, 4.622, 23.3], [5.998, 9.832, 13.89], [6.102, 0.024, 15.768], [6.34, 8.395, 21.907], [2.388, 4.146, 19.09], [1.091, 2.033, 22.201], [1.205, 7.05, 20.051], [1.09, 8.724, 23.722], [8.089, 0.666, 23.677], [4.391, 8.543, 18.058], [7.842, 8.6, 17.622], [9.84, 9.87, 23.3], [2.842, 3.145, 21.916], [9.842, 3.145, 21.914], [8.088, 8.725, 23.719], [4.595, 3.475, 23.726], [2.064, 9.818, 14.367], [6.313, 10.089, 17.876], [0.051, 10.48, 16.063], [4.684, 7.206, 20.042], [4.588, 0.666, 23.672], [9.842, 8.395, 21.91], [2.842, 8.396, 21.91], [4.424, 1.087, 15.092], [8.091, 7.283, 22.195], [2.599, 0.338, 19.544], [0.76, 9.797, 19.61], [4.591, 7.284, 22.195], [2.843, 4.619, 23.302], [1.092, 1.844, 20.053], [1.092, 5.914, 23.67], [2.776, 9.755, 17.78], [6.155, 0.76, 19.548], [0.097, 5.06, 14.608], [8.846, 3.526, 16.091], [10.038, 8.057, 19.564], [3.244, 6.943, 17.897], [8.092, 3.476, 23.727], [7.698, 1.189, 16.111], [9.839, 5.866, 21.714], [3.737, 3.942, 16.694], [8.092, 2.033, 22.202], [4.488, 1.877, 20.067], [1.091, 3.473, 23.73], [2.834, 0.617, 21.716], [6.271, 7.436, 17.979], [2.842, 5.868, 21.716], [9.837, 0.617, 21.717], [4.205, 3.204, 18.503], [4.591, 8.724, 23.723], [6.339, 0.618, 21.716], [1.074, 3.202, 17.793], [4.481, 9.907, 19.662], [1.088, 0.665, 23.674], [6.343, 5.867, 21.712], [6.344, 3.146, 21.913], [2.84, 9.871, 23.3], [4.845, 4.771, 19.492], [5.219, 2.617, 13.707], [6.013, 7.795, 14.589], [7.338, 2.895, 16.907], [3.919, 10.094, 13.402], [9.026, 5.586, 13.827], [10.567, 9.065, 14.509], [1.803, 4.656, 13.271], [9.972, 1.993, 17.939], [6.224, 3.609, 15.442], [4.864, 8.864, 16.077], [9.494, 7.555, 17.81], [2.692, 1.786, 18.002], [6.03, 2.275, 18.078], [0.407, 7.418, 15.64], [3.859, 4.278, 14.018], [1.141, 2.473, 15.88], [7.78, 0.138, 11.81], [2.212, 0.504, 16.133], [7.499, 5.957, 14.85]]}, "run_times": ["melt and quench of 2 cells with the learned potential PET-MAD, 64 runs (164 atoms): 2,304 to 6,166 s each on 4 vCPUs (AMD EPYC, Intel Xeon).", "r²SCAN relaxation, 128 runs (164 atoms): 111 to 1,505 s each on 16 vCPUs (AMD EPYC, Intel Xeon).", "HSE06 single point, 4 runs (164 atoms): 470 to 1,416 s each on 16 vCPUs (AMD EPYC, Intel Xeon)."]}